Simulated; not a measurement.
{"formula": "MoCrB", "space_group": "Pnma", "property": "plasma frequency and Fermi velocity", "method": {"name": "r²SCAN", "program": "The DFT code and BoltzTraP2 26.3.1", "known_error": "In our tests on 28 metals, its plasma frequencies missed the measured ones by 13% in the median and were mostly too high, most of all in the magnets Fe and FeSn, at 1.7 and 2.6 times the measured."}, "notes": ["BoltzTraP2 interpolated the bands from 660 irreducible k-points. The sums over the Fermi surface are at 300 K, without spin–orbit coupling. The plasma frequency is Drude's, unscreened. All electrons are taken to have one mean free path λ, which isn't calculated. Correlations that make electrons heavier are left out.", "The remaining notes are on the crystal's structure and ground state.", "r²SCAN puts the magnetic metals Cr, Fe and Co too low in energy beside many of their compounds, so one that has been made can seem unstable, most of all where that element is among its competing phases."], "values": {"plasma_frequency_eV": 4.26, "rms_fermi_velocity_1e5_m_per_s": 3.46, "resistivity_times_mean_free_path_1e-16_ohm_m2": 10.0, "lowest_plasma_frequency_eV": 3.93, "highest_plasma_frequency_eV": 4.83, "resistivity_times_mean_free_path_along_best_axis_1e-16_ohm_m2": 8.23, "resistivity_times_mean_free_path_along_worst_axis_1e-16_ohm_m2": 11.9}, "structure": {"cell": {"a": 5.891, "b": 3.049, "c": 7.114}, "sites": [["Mo", "4c", 0.0319, 0.25, 0.1712], ["Cr", "4c", 0.138, 0.25, 0.5569], ["B", "4c", 0.2628, 0.25, 0.8591]], "relaxed_in": "r²SCAN", "starting_structure": "a calculated one from the Open Quantum Materials Database"}, "ground_state": {"method": "r²SCAN", "program": "dft", "energy_above_hull_meV_per_atom": 35, "magnetic_order": "none"}, "notes_on_the_results": {"notes": ["The plasma frequency is 4.83 eV along a, 3.96 along b and 3.93 along c, with a root mean square of 4.26. On their own k-mesh, these sums have 0.62 states per eV and atom at the Fermi level.", "The resistivity times λ is 8.23 × 10⁻¹⁶ Ω m² along a, 10.7 along b and 11.9 along c, with a harmonic mean of 10.0."]}, "run_times": {"this_property": ["r²SCAN single point with band energies, 5 runs (12 atoms, 360 k-points): from 8 s (bands at 117 k-points) to 17 s (bands at 660 k-points) on 16 vCPUs (AMD EPYC), summing to 59 s.", "BoltzTraP2, band interpolation and Boltzmann transport, 3 runs (12 atoms): from 4 s (9 bands, 288 irreducible k-points) to 6 s (9 bands, 660 irreducible k-points) on 4 vCPUs (AMD EPYC), summing to 15 s.", "Together these used 17 vCPU-minutes."]}}